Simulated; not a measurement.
{"formula": "CaGe2O5", "space_group": "P-1", "property": "pair of antisites", "of": {"defect": "Ca and Ge on each other's sites", "charge": 0}, "method": {"name": "r²SCAN supercell, relaxed in a fixed cell", "program": "dft", "known_error": "It wasn't checked against measurement; in seven tests a larger cell changed it by up to 0.34 eV, and may change it by more where the two atoms aren't neighbours or leave their sites."}, "notes": ["Two nearby atoms of unlike elements, from among Ca and Ge, were exchanged in a supercell of 96 atoms that repeats every 11.0 Å, and all atoms were relaxed in the fixed cell.", "Only the neutral defect was calculated, though in a crystal with a gap a charged one may cost less.", "An element's sites are numbered in the order in which the structure lists them.", "The remaining notes are on the crystal's structure and ground state.", "The gap in r²SCAN is typically 20 to 30% too narrow, by our tests."], "structure": {"cell": {"a": 5.424, "b": 5.536, "c": 6.882, "alpha": 105.19, "beta": 101.96, "gamma": 106.73}, "sites": [["Ca", "2i", 0.3387, 0.6807, 0.2308], ["Ge", "1a", 0, 0, 0], ["Ge", "1b", 0, 0, 0.5], ["Ge", "2i", 0.3113, 0.6807, 0.7421], ["O", "2i", 0.068, 0.9299, 0.2459], ["O", "2i", 0.0787, 0.6851, 0.8849], ["O", "2i", 0.2597, 0.3571, 0.5812], ["O", "2i", 0.3, 0.8867, 0.589], ["O", "2i", 0.3777, 0.2346, 0.0656]], "relaxed_in": "r²SCAN", "starting_structure": "a measured one from the Crystallography Open Database"}, "values": {"energy_to_exchange_two_nearby_atoms_eV": 4.72}, "ground_state": {"method": "r²SCAN", "program": "dft", "energy_above_hull_meV_per_atom": 0, "magnetic_order": "none"}, "notes_on_the_results": {"notes": ["The cheapest pair is Ca–Ge2 (3.36 Å), whose exchange takes 4.72 eV.", "The mean distance to the atoms that were nearest to each site goes from 2.43 to 2.24 Å with Ge on Ca's site (7 O, which end at 1.84 to 3.53 Å) and from 1.90 to 2.23 Å with Ca on Ge2's site (6 O, which end at 2.12 to 2.38 Å). The distances that shorten by 0.4 Å or more, to under 3.6 Å, are 3 Ge–O from 2.39 to 1.88 Å, 1 Ge–O from 2.29 to 1.87 Å, 1 Ge–O from 2.51 to 1.87 Å, 1 Ge–Ge from 3.39 to 2.98 Å, 1 Ge–O from 3.15 to 2.64 Å, 3 Ge–O from 4.05 to 3.53 Å and 9 more, which may include new bonds. Besides, 1 Ge and 1 O move by 0.6 to 0.9 Å.", "The crystal's gap in r²SCAN is 3.47 eV, and the swap leaves 4.0 electrons in it, about 0.4 eV above the valence band. Further filled levels lie up to about 0.1 eV above the valence band.", "A learned potential (PET-OMat) gave DFT its first guesses, and found no other low minimum by pushing the atoms around this pair, leaving aside any in which it goes back. Also relaxed: Ca–Ge1 (3.34 Å), 0.09 eV higher; Ca–Ge2 (3.39 Å), 0.18 eV higher; Ca–Ge1 (3.43 Å), 0.55 eV higher; Ca–Ge3 (3.14 Å), 0.94 eV higher; Ca–Ge3 (3.59 Å), 1.11 eV higher. Further pairs were relaxed only with that potential, which puts Ca–Ge3 (3.34 Å), Ca–Ge3 (3.43 Å) and Ca–Ge3 (3.55 Å) higher, though it can misrank them."]}, "run_times": {"this_property": ["The learned potential PET-OMat, relaxations of a supercell with an antisite pair (96 atoms, 9 defect positions): 1.8 min on 16 vCPUs (Intel Xeon).", "r²SCAN relaxation in a fixed cell, 7 runs (96 atoms, 8 k-points): from 41 s (5 steps) to 76 s (7 steps) on 16 vCPUs (AMD EPYC), summing to 6.2 min.", "r²SCAN single point, 15 runs: from 9 s (16 atoms, 162 k-points) to 1.8 min (96 atoms, 3×3×3 k-mesh) on 16 vCPUs (AMD EPYC), summing to 16 min.", "r²SCAN single point (16 atoms, 48 k-points): 15 s on 4 vCPUs (AMD EPYC).", "Together these used 6.3 vCPU-hours.", "Its runs, timed or not, include those on the perfect crystal."]}}